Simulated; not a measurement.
{"formula": "Ir2GeSi", "space_group": "P2_1/m", "property": "electric field gradients and quadrupole couplings", "method": {"name": "r²SCAN", "program": "dft", "known_error": "These runs use's own PAW data, which differ from the ground state's."}, "notes": ["The gradients are for atoms at rest. Vzz is the tensor's principal value of largest size. A coupling is the size of eQVzz/h, for the isotope's tabulated quadrupole moment Q (Stone, IAEA, INDC(NDS)-0833, 2021). A site's number counts its element's sites in the structure's order.", "Spin–orbit coupling is left out, which can move the gradients at and beside Ir. In our tests it moved some heavy elements' by next to nothing, and Bi's in Bi₂Se₃ by over half."], "caution": "Some of these results are doubtful; see the notes after them.", "structure": {"cell": {"a": 5.537, "b": 3.444, "c": 6.258, "beta": 89.93}, "sites": [["Ir", "2e", -0.0017, 0.25, 0.2184], ["Ir", "2e", 0.5032, 0.25, 0.3053], ["Ge", "2e", 0.6892, 0.25, 0.9265], ["Si", "2e", 0.1831, 0.25, 0.5706]], "relaxed_in": "r²SCAN", "starting_structure": "a calculated one from the Open Quantum Materials Database"}, "values": {"sites": {"Ir1": {"Vzz_1e21_V_per_m2": 22.4, "asymmetry": 0.34, "Vzz_axis": "along b", "isotope": "191Ir", "quadrupole_coupling_size_MHz": 441, "highest_NQR_line_MHz": 225}, "Ir2": {"Vzz_1e21_V_per_m2": 22.8, "asymmetry": 0.52, "Vzz_axis": "along b", "isotope": "191Ir", "quadrupole_coupling_size_MHz": 449, "highest_NQR_line_MHz": 235}, "Ge": {"Vzz_1e21_V_per_m2": -8.36, "asymmetry": 0.13, "isotope": "73Ge", "quadrupole_coupling_size_MHz": 39.6, "highest_NQR_line_MHz": 6.6}, "Si": {"Vzz_1e21_V_per_m2": -3.19, "asymmetry": 0.3}}}, "ground_state": {"method": "r²SCAN", "program": "dft", "energy_above_hull_meV_per_atom": 18, "magnetic_order": "none"}, "notes_on_the_results": {"notes": ["By Löwdin's projections in the DFT code, Ir1's d orbitals hold 8.13 electrons, and dxy + dx²−y² − (dxz + dyz)/2 − dz² is −0.09, with z along the axis of Vzz; Ir2's d orbitals hold 8.09 electrons, and dxy + dx²−y² − (dxz + dyz)/2 − dz² is −0.07, with z along the axis of Vzz. These counts move charge from anions to cations, so they compare only between sites with like neighbours, and to about 0.03 electron. A positive imbalance makes Vzz more positive, but uneven p orbitals, which aren't counted, often outweigh it.", "The gradient at Ir1 and Ir2 is less sure than the known error says.", "At Ge and Si, a coarser mesh of k-points may change the gradient by up to a quarter, or by 0.04 × 10²¹ V/m² where it is small.", "The remaining notes are on the crystal's structure and ground state.", "The crystal lies 18 meV per atom above another structure of this formula, one from Alexandria in space group P2_1/c."]}, "run_times": {"this_property": ["r²SCAN single point with electric field gradients (8 atoms, 3,276 k-points): 44 s on 16 vCPUs (Intel Xeon).", "r²SCAN single point with electric field gradients on a coarser k-mesh as a check (8 atoms, 1,456 k-points): 89 s on 4 vCPUs (Intel Xeon).", "r²SCAN single point (8 atoms, 672 k-points): 13 s on 16 vCPUs (AMD EPYC).", "Together these used 21 vCPU-minutes."]}}